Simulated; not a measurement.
{"subject": "ZnTe with In on 1.56% of the Zn sites (2.8×10²⁰ cm⁻³)", "series": ["Dopants on 1.56% of the Zn sites of ZnTe (2.8×10²⁰ cm⁻³)", "In on Zn in ZnTe"], "host": {"name": "ZnTe", "space_group": "F-43m", "conventional_vectors_ang": {"a": [6.081, 0.0, 0.0], "b": [0.0, 6.081, 0.0], "c": [0.0, 0.0, 6.081]}, "about": "Its lattice was relaxed beforehand in our DFT code, with r²SCAN+rVV10.", "conduction_edge_at": "Γ", "valence_edge_at": "Γ"}, "cell": {"about": "One neutral dopant in a periodic cell with the undoped lattice, so the dopants form an ordered array, all of them substitutional, with no pairs, clusters or compensating defects. It doesn't show whether so much can be dissolved, or how much of it would be active in a real sample. In particular, one neutral dopant can't form a negative DX centre by taking another's electron.", "formula": "Zn63Te64In", "nearest_dopants_apart_ang": 17.2, "vectors_ang": [[0.0, 12.163, 12.163], [12.163, 0.0, 12.163], [12.163, 12.163, 0.0]]}, "structure": {"method": "r²SCAN in VASP 6.6.1 (our patched build), on a k-mesh of 3×3×3, through Γ, with our own optimiser. PBEsol first relaxed 6 starts with no symmetry in a cell of 64 atoms: the dopant on its site, with its neighbours moved out or in, with a bond broken in either of two ways, and shaken. r²SCAN then relaxed the lowest few there, each with the symmetry that it nearly had, and the best once more with no symmetry and a bond stretched. The lowest, and up to three others that might be lower at this concentration, were then relaxed in this cell. A form with less symmetry is taken only if it's lower by about 0.03 eV. In r²SCAN, a dopant whose valence differs from the replaced atom's began with a moment, and unless one is given lost it, or was lower without it. A hybrid's own relaxation, which wasn't run, might trap a carrier that this leaves free.", "site": "Zn site, beside 4 Te", "point_group": "-43m", "keeps_the_site's_symmetry": true, "dopant's_move_ang": 0.0, "bonds_ang": ["Te 2.893", "Te 2.893", "Te 2.893", "Te 2.893"], "moment_bohr_magnetons": 0.91, "the_replaced_atom's_bonds_ang": ["Te 2.633", "Te 2.633", "Te 2.633", "Te 2.633"], "atoms_near_the_dopant_ang": ["In 0.000 0.000 0.000", "Te 1.670 -1.670 -1.670", "Te -1.670 1.670 -1.670", "Te -1.670 -1.670 1.670", "Te 1.670 1.670 1.670"]}, "lattice_strain": {"method": "r²SCAN in VASP 6.6.1 (our patched build): the doped cell's stress, less the undoped cell's and corrected for the plane waves' cutoff and the forces left on its atoms, over the host's stiffness. This is the strain that would free the cell, to first order, averaged over the dopant's orientations. It includes the free carriers' own effect. The bands below are at the undoped lattice, and the gap's further change is the undoped host's under this strain, in r²SCAN.", "known_error": "Against measured lattices, for 17 dopants in Si, Ge, diamond, GaAs, GaSb and two oxides, the median error in the strain over the dopants' density was 0.25 Å³, or 9%, with every sign right, which passed our check. In those oxides, Nb's in SrTiO₃ was 1% too large, and Sn's in In₂O₃ 37% too small. It has no layered host.", "mean_linear_strain_percent": 0.211, "linear_strain_over_the_dopants'_density_ang3": 7.61, "gap's_further_change_eV": -0.032}, "bands": {"method": "Each method is a self-consistent run in VASP 6.6.1 (our patched build) on the structure above, with a Gaussian smearing of 0.08 eV and no spin–orbit coupling. Our own script unfolds its orbitals by projecting them on the host's Bloch states. A doped cell's band edge is where most of the weight of the host's edge state has gone, so the dopant's own states may lie in the gap beyond it. Where the dopant splits degenerate states, an edge or valley is the mean of those that fold onto one k-point of the cell. Changes are from the same cell with no dopant, and an edge's own shift is against the mean potential at the cores of the host's atoms beyond the dopant's neighbours. A share on an atom is that of the weight within all the atoms' spheres. Carriers count as free where over half of their orbital (or 35%, if that gives a whole number of them) lies on the host's few states nearest the edge, or nearly all on its nearest dozen, and the edge itself holds some. Two filled orbitals that share one such state evenly count as one. The plane waves reach 430 eV, with the PAW files In_d_GW, Te_GW and Zn_GW. Levels are from the doped cell's valence edge, and their ranges are over the k-points that were run. The dopant's own are the states with over a quarter of their weight on it, within the energies that were looked at. For these levels, an edge that isn't well defined is taken as the undoped cell's, aligned by the potential at the cores, or, in a cell with no free carriers or partly filled band, as its lowest empty level, if that is higher.", "known_error": "Which of a dopant's carriers are bound, and its own levels, weren't checked against measurements, and one dopant in a cell can't be a mixture of charge states. Mo on 6.25% of In₂O₃'s In sites has no free electrons here in HSE06, though measured Mo-doped films have 2 to 5×10²⁰ cm⁻³. In our tests on F in ZnO and Al in Si, a cutoff of 620 eV with finer grids moved the meta-GGAs' change of gap, Fermi level and mass by at most 1%. For Al in 54 atoms of Si, a finer k-mesh moved HSE06's by 3%, 1% and under 1%. The array's shape matters. For 147 dopants in two shapes of cell, scaled to one concentration, r²SCAN's change of gap differed by a median of 0.012 eV (28% of it), and for one in ten by over 0.04 eV, or more than its own size.", "r²SCAN, a meta-GGA": {"k_mesh": "3×3×3, through Γ", "spin": "It was started with a moment, and the array's moments are all parallel. An edge's level is the two spins' mean.", "outcome": "The dopant mixes so strongly with the host's conduction band that its electrons are neither clearly free nor clearly bound, so they are given no number, Fermi level or mass.", "moment_bohr_magnetons": {"cell": 0.91, "in_the_dopant's_sphere": 0.25, "in_its_neighbours'": 0.39}, "undoped_gap_eV": 1.861, "conduction_edge": {"note": "It isn't well defined, since the dopant spreads its weight over levels that lie well apart.", "split_in_the_minority_spin_between": [{"shift_eV": -0.087, "weight_percent": 63}, {"shift_eV": 0.092, "weight_percent": 36}]}, "valence_edge": {"shift_eV": -0.001, "weight_kept_percent": 99, "on_the_dopant_percent": 0.2, "minority_spin_over_majority_eV": 0.005}, "gap_between_the_cell's_filled_and_empty_bands_at_the_k_points_run_eV": -0.048, "next_valleys": [{"band": "conduction", "at": "L", "from_the_edge_when_undoped_eV": 0.355, "change_eV": null}], "conduction_band_at_the_level_that_one_electron_for_each_dopant_would_reach": {"slope_over_the_undoped_band's": 0.99, "at_each_pair_of_k_points": [0.99, 0.98, 0.98, 0.99], "with_only_the_seven_nearest_put_down_to_the_array": 0.98, "with_the_array's_own_slowing": 0.94, "weight_kept_percent": 90, "on_the_dopant_percent": 0.7, "mostly_in_its_shell": "s", "on_the_replaced_atom_when_undoped_percent": 0.8}, "impurity_bands_in_the_gap": [{"spin": "majority", "mean_eV": 1.76, "range_eV": [1.52, 1.82], "filled_percent": 94, "on_the_dopant_percent": 35, "on_its_neighbours_percent": 47, "can_hold_electrons": 1}], "dopant's_own_levels": [{"shell": "s", "lies": "in the gap", "spin": "majority", "mean_eV": 1.76, "range_eV": [1.52, 1.82], "filled_percent": 94, "on_the_dopant_percent": 35}, {"shell": "s", "lies": "in the conduction band", "spin": "minority", "mean_eV": 2.12, "range_eV": [2.02, 2.18], "filled_percent": 0, "on_the_dopant_percent": 36}], "energies_looked_at_eV": [-1.0, 3.7], "notes": ["The cell's own gap is negative, as its filled and empty bands overlap."]}, "TASK, a meta-GGA made for band gaps": {"k_mesh": "3×3×3, through Γ", "spin": "It was started with a moment, and the array's moments are all parallel. An edge's level is the two spins' mean.", "outcome": "It gives no free carriers.", "moment_bohr_magnetons": {"cell": 1.0, "in_the_dopant's_sphere": 0.18, "in_its_neighbours'": 0.42}, "undoped_gap_eV": 2.624, "conduction_edge": {"note": "It isn't well defined, since the dopant spreads its weight over levels that lie well apart.", "split_in_the_minority_spin_between": [{"shift_eV": -0.237, "weight_percent": 20}, {"shift_eV": 0.026, "weight_percent": 77}]}, "valence_edge": {"shift_eV": 0.0, "weight_kept_percent": 99, "on_the_dopant_percent": 0.2, "minority_spin_over_majority_eV": 0.007}, "gap_between_the_cell's_filled_and_empty_bands_at_the_k_points_run_eV": 0.368, "next_valleys": [{"band": "conduction", "at": "L", "from_the_edge_when_undoped_eV": 0.262, "change_eV": null}], "conduction_band_at_the_level_that_one_electron_for_each_dopant_would_reach": {"slope_over_the_undoped_band's": 0.99, "at_each_pair_of_k_points": [0.99, 0.98, 0.98, 1.0], "with_only_the_seven_nearest_put_down_to_the_array": 0.99, "with_the_array's_own_slowing": 0.95, "weight_kept_percent": 92, "on_the_dopant_percent": 0.3, "on_the_replaced_atom_when_undoped_percent": 0.8}, "impurity_bands_in_the_gap": [{"spin": "majority", "mean_eV": 1.97, "range_eV": [1.79, 2.02], "filled_percent": 100, "on_the_dopant_percent": 28, "on_its_neighbours_percent": 56, "can_hold_electrons": 1}], "dopant's_own_levels": [{"shell": "s", "lies": "in the gap", "spin": "majority", "mean_eV": 1.97, "range_eV": [1.79, 2.02], "filled_percent": 100, "on_the_dopant_percent": 28}, {"shell": "s", "lies": "in the gap", "spin": "minority", "mean_eV": 2.62, "range_eV": [2.39, 2.67], "filled_percent": 0, "on_the_dopant_percent": 35}], "energies_looked_at_eV": [-1.1, 4.3]}, "LAK, a meta-GGA made for gaps and bonding": {"k_mesh": "3×3×3, through Γ", "spin": "It was started with a moment, and the array's moments are all parallel. An edge's level is the two spins' mean.", "outcome": "It gives no free carriers.", "moment_bohr_magnetons": {"cell": 0.99, "in_the_dopant's_sphere": 0.23, "in_its_neighbours'": 0.42}, "undoped_gap_eV": 2.135, "gap_change_eV": -0.021, "conduction_edge": {"shift_eV": -0.019, "weight_kept_percent": 68, "on_the_dopant_percent": 8.2, "split_in_the_minority_spin_between": [{"shift_eV": -0.058, "weight_percent": 68}, {"shift_eV": 0.071, "weight_percent": 31}], "minority_spin_over_majority_eV": -0.077}, "valence_edge": {"shift_eV": 0.001, "weight_kept_percent": 99, "on_the_dopant_percent": 0.2, "minority_spin_over_majority_eV": 0.006}, "gap_between_the_cell's_filled_and_empty_bands_at_the_k_points_run_eV": 0.227, "next_valleys": [{"band": "conduction", "at": "L", "from_the_edge_when_undoped_eV": 0.255, "change_eV": 0.016}], "conduction_band_at_the_level_that_one_electron_for_each_dopant_would_reach": {"slope_over_the_undoped_band's": 0.97, "at_each_pair_of_k_points": [0.99, 0.98, 0.99, 0.93], "with_only_the_seven_nearest_put_down_to_the_array": 0.96, "with_the_array's_own_slowing": 0.96, "weight_kept_percent": 92, "on_the_dopant_percent": 2.2, "mostly_in_its_shell": "s", "on_the_replaced_atom_when_undoped_percent": 0.8}, "impurity_bands_in_the_gap": [{"spin": "majority", "mean_eV": 1.79, "range_eV": [1.58, 1.85], "filled_percent": 100, "on_the_dopant_percent": 32, "on_its_neighbours_percent": 50, "can_hold_electrons": 1}], "dopant's_own_levels": [{"shell": "s", "lies": "in the gap", "spin": "majority", "mean_eV": 1.79, "range_eV": [1.58, 1.85], "filled_percent": 100, "on_the_dopant_percent": 32}, {"shell": "s", "lies": "in the conduction band", "spin": "minority", "mean_eV": 2.42, "range_eV": [2.31, 2.48], "filled_percent": 0, "on_the_dopant_percent": 33}], "energies_looked_at_eV": [-1.0, 3.8], "notes": ["The cell's own gap is narrower than that between these edges, since other states lie between them."]}, "no_result": {"HSE06": "It wasn't run in this cell."}, "agreement": "The methods that give one agree on the number of free carriers."}, "run_times": ["PBEsol relaxation of a doped cell in VASP, 6 runs (64 atoms): 287 to 550 s each on 16 vCPUs (AMD EPYC, Intel Xeon).", "r²SCAN relaxation of a doped cell in VASP, 3 runs (64 atoms): 1,791 to 11,889 s each on 32 vCPUs (AMD EPYC, Intel Xeon).", "r²SCAN relaxation of a doped cell in VASP (128 atoms): 9,689 s on 60 vCPUs (Intel Xeon).", "r²SCAN bands of the doped cell in VASP (128 atoms): 6,445 s on 32 vCPUs (AMD EPYC).", "r²SCAN bands of the undoped cell in VASP (128 atoms): 5,258 s on 32 vCPUs (AMD EPYC).", "TASK bands of the doped cell in VASP (128 atoms): 17,819 s on 32 vCPUs (AMD EPYC).", "TASK bands of the undoped cell in VASP (128 atoms): 9,992 s on 32 vCPUs (Intel Xeon).", "LAK bands of the doped cell in VASP (128 atoms): 9,760 s on 32 vCPUs (AMD EPYC).", "LAK bands of the undoped cell in VASP (128 atoms): 4,980 s on 32 vCPUs (AMD EPYC).", "r²SCAN stress of the doped cell in VASP (128 atoms): 7,788 s on 60 vCPUs (Intel Xeon).", "r²SCAN stress of the undoped cell in VASP (128 atoms): 4,585 s on 60 vCPUs (Intel Xeon)."]}